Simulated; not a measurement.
{"formula": "AuZn8", "space_group": "I4/mmm", "property": "Bader charges", "method": {"name": "r²SCAN, with Bader's analysis of the density", "program": "our DFT code", "known_error": "In our tests on over 100 crystals, our DFT code's and VASP's mean charges of an element differed by 0.01 e in the median, and by about 0.3 e at most, in perchlorates, where our DFT code's match a calculation with all the electrons."}, "notes": ["Sites are numbered by element in the order of the structure's list, and are given only where an element's atoms differ by 0.05 e or more.", "A Bader charge is not an oxidation state: in a salt it's usually smaller, and in an alloy it also counts how the atoms share the space.", "Our own script averages the atoms' charges, and gives any maximum of the density on a bond between two like atoms of a non-metal or metalloid to those atoms.", "Electrons between the atoms, as in an electride, count as an atom's unless the density has a maximum there.", "The values leave out spin–orbit coupling."], "structure": {"cell": {"a": 8.213, "c": 3.872}, "sites": [["Au", "2a", 0, 0, 0], ["Zn", "8h", 0.3298, 0.3298, 0], ["Zn", "8i", 0.3366, 0, 0]], "relaxed_in": "r²SCAN", "starting_structure": "a calculated one from the Alexandria database"}, "values": {"mean_charges_e": {"Au": -0.89, "Zn": 0.11}, "charges_of_unlike_sites_e": {"Zn1": 0.16, "Zn2": 0.06}, "mean_basin_volumes_Å3": {"Au": 20.9, "Zn": 13.7}}, "ground_state": {"method": "r²SCAN", "program": "our DFT code", "energy_above_hull_meV_per_atom": 47, "magnetic_order": "none"}, "run_times": {"this_property": ["Our DFT code, r²SCAN single point with Bader charges (9 atoms, 648 k-points): 24 s on 4 vCPUs (AMD EPYC)."]}}